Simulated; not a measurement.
{"formula": "Sr10Si10O", "space_group": "Immm", "property": "relaxed structure and formation energy", "method": {"name": "r²SCAN", "program": "dft", "known_error": "On alloys and other crystals with few anions or none in our tests, it missed measured formation enthalpies by 0.05 eV per atom and volumes by 1.5% on average. Its competing phases and elements may have used one too. Put on one zero, their energies agreed within 0.13 meV per atom in nine of ten, but about one magnetic run in fifty ended in another state."}, "notes": ["A learned potential took the relaxation's first steps, and DFT finished it. No distortion of lower symmetry was looked for, except any that an order of spins or orbitals brings, so the crystal may be unstable against one.", "The hull is built from a list of measured and predicted phases of these elements, in the same method. Most of those were relaxed by a learned potential and then loosely by DFT, which in a few left the potential's cell as it was.", "The states at the Fermi level are averaged over about 0.1 eV.", "A label such as Sr1 counts that element's sites, in the structure's order.", "The formation energy is relative to fcc Sr (ferromagnetic in r²SCAN, unlike the real metal; the moments lower it by about 8 meV per atom), diamond Si and O₂ molecules.", "Our list of phases has no other structure of this formula, so none was compared."], "values": {"formation_energy_eV_per_atom": -0.769, "energy_above_hull_meV_per_atom": 3, "cohesive_energy_eV_per_atom": 3.98, "band_gap_eV": 0.0, "states_at_fermi_level_per_eV_per_atom": 0.28, "unenhanced_sommerfeld_coefficient_mJ_per_K2_per_mol_of_atoms": 0.66, "density_g_per_cm3": 3.5, "volume_Å3_per_atom": 26.51, "magnetic_order": "none", "dimensions_of_bonding": 3, "is_polar": false, "nearest_neighbours_Å": {"Si–Si": 2.37, "Sr–O": 2.42, "Sr–Si": 3.22}, "neighbours": {"Sr1": "12 Si (8 at 3.36 and 4 at 3.49 Å) and 6 Sr (2 at 3.89 and 4 at 3.99 Å)", "Sr2": "2 O at 2.42 Å (180° apart) and 4 Si at 3.32 Å", "Sr3": "1 O at 2.55 Å, 8 Si (4 at 3.29 and 4 at 3.37 Å) and 7 Sr at 3.51 to 3.89 Å", "Sr4": "1 O at 2.73 Å, 5 Si (4 at 3.40 and 1 at 3.68 Å) and 4 Sr (2 at 3.65 and 2 at 3.73 Å)", "Sr5": "7 Si at 3.22 to 3.33 Å and 4 Sr (1 at 3.82, 2 at 3.93 and 1 at 3.99 Å)", "Si1": "2 Si at 2.40 Å (113° apart) and 7 Sr (4 at 3.33, 2 at 3.49 and 1 at 3.68 Å)", "Si2": "1 Si at 2.37 Å and 8 Sr at 3.22 to 3.40 Å", "Si3": "3 Si (1 at 2.37 and 2 at 2.40 Å) and 6 Sr (2 at 3.26, 2 at 3.29 and 2 at 3.36 Å)", "O": "6 Sr (2 at 2.42, 2 at 2.55 and 2 at 2.73 Å) [OSr₆ octahedron, uneven bonds]"}, "lowest_mixture_of_other_formulas": [{"formula": "SrSi", "space_group": "Cmcm", "share_of_atoms": 0.881, "formation_energy_eV_per_atom": -0.547, "structure_is_from": "the Materials Project"}, {"formula": "Sr2SiO4", "space_group": "P2_1/c", "share_of_atoms": 0.083, "formation_energy_eV_per_atom": -3.296, "structure_is_from": "the Materials Project"}, {"formula": "SrSi2", "space_group": "P4_132", "share_of_atoms": 0.036, "formation_energy_eV_per_atom": -0.424, "structure_is_from": "the Materials Project"}], "energy_above_that_mixture_meV_per_atom": 3}, "structure": {"cell": {"a": 4.837, "b": 12.883, "c": 17.867}, "sites": [["Sr", "2a", 0, 0, 0], ["Sr", "2c", 0.5, 0.5, 0], ["Sr", "4g", 0, 0.3022, 0], ["Sr", "4j", 0.5, 0, 0.3472], ["Sr", "8l", 0, 0.1641, 0.1895], ["Si", "4j", 0.5, 0, 0.1411], ["Si", "8l", 0, 0.1831, 0.3691], ["Si", "8l", 0, 0.3442, 0.4327], ["O", "2d", 0.5, 0, 0.5]], "relaxed_in": "r²SCAN", "before_relaxation": {"source": "a guess, made by putting other elements into another crystal's structure, and relaxing or resizing it with learned potentials", "space_group": "Immm", "cell": {"a": 4.838, "b": 12.832, "c": 17.868}, "sites": [["Sr", "2a", 0, 0, 0], ["Sr", "2c", 0.5, 0.5, 0], ["Sr", "4g", 0, 0.3043, 0], ["Sr", "4j", 0.5, 0, 0.3457], ["Sr", "8l", 0, 0.1635, 0.1887], ["Si", "4j", 0.5, 0, 0.1401], ["Si", "8l", 0, 0.1821, 0.3686], ["Si", "8l", 0, 0.3433, 0.4331], ["O", "2d", 0.5, 0, 0.5]]}}, "notes_on_the_results": {"notes": ["The relaxed crystal is itself among the listed phases, one built by analogy with a form of Sr₁₀Al₄Si₆O.", "No moments survive from a start with parallel spins."]}, "run_times": {"relaxation_and_ground_state": ["The learned potential PET-MAD, first guess at the structure, which DFT may not use (21 atoms): 10 s on 4 vCPUs (AMD EPYC).", "r²SCAN single point (21 atoms, 24 k-points, spin-polarised): 21 s on 4 vCPUs (AMD EPYC).", "r²SCAN single point, 3 runs (21 atoms): from 9 s (81 k-points, light settings) to 13 s (160 k-points) on 16 vCPUs (AMD EPYC), summing to 32 s.", "r²SCAN relaxation (21 atoms, 81 k-points, 5 steps): 12 s on 16 vCPUs (AMD EPYC).", "r²SCAN single point with band energies (21 atoms, 81 k-points, bands at 100 k-points): 59 s on 16 vCPUs (AMD EPYC).", "Together these used 30 vCPU-minutes."]}}